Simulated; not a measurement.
{"formula": "MgVRh2", "space_group": "P4/mmm", "property": "Bader charges", "method": {"name": "r²SCAN, with Bader's analysis of the density", "program": "our DFT code", "known_error": "In our tests on over 100 crystals, our DFT code's and VASP's mean charges of an element differed by 0.01 e in the median, and by about 0.3 e at most, in perchlorates, where our DFT code's match a calculation with all the electrons."}, "notes": ["A Bader charge is not an oxidation state: in a salt it's usually smaller, and in an alloy it also counts how the atoms share the space.", "Our own script averages the atoms' charges, and gives any maximum of the density on a bond between two like atoms of a non-metal or metalloid to those atoms.", "Electrons between the atoms, as in an electride, count as an atom's unless the density has a maximum there.", "The remaining notes are on the crystal's structure and ground state.", "r²SCAN can give a metal moments that are too large, or that the real one lacks, and can choose the wrong order."], "caution": "The crystal's structure or ground state is in some doubt; see the notes after the results.", "structure": {"cell": {"a": 2.99, "c": 6.337}, "sites": [["Mg", "1a", 0, 0, 0], ["V", "1b", 0, 0, 0.5], ["Rh", "2h", 0.5, 0.5, 0.2646]], "relaxed_in": "r²SCAN", "starting_structure": "a calculated one from the Alexandria database"}, "values": {"mean_charges_e": {"Mg": 1.58, "V": 1.2, "Rh": -1.39}, "mean_basin_volumes_Å3": {"Mg": 5.1, "V": 9.5, "Rh": 21.0}}, "ground_state": {"method": "r²SCAN", "program": "our DFT code", "energy_above_hull_meV_per_atom": 12, "magnetic_order": "antiferromagnetic"}, "repeats": [{"of": "Bader's analysis", "report": ["The program critic2 divided VASP's r²SCAN density of our DFT code's structure among the atoms by Bader's method.", "Bader charges, in e, as each element's mean: Mg +1.53, V +1.17 and Rh −1.35."]}], "notes_on_the_results": {"notes": ["The remaining notes are on the crystal's structure and ground state.", "In its magnetic order, a distortion strains the crystal by up to 0.3% and shifts atoms by up to 0.10 Å, which is averaged out in the structure that is given."]}, "run_times": {"this_property": ["Our DFT code, r²SCAN single point with Bader charges (16 atoms, 1,024 k-points, spin-polarised): 2.2 min on 16 vCPUs (AMD EPYC)."]}}